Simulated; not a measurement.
{"formula": "PmSm4N5", "space_group": "I4", "property": "relaxed structure and formation energy", "method": {"name": "r²SCAN", "program": "our DFT code", "known_error": "On compounds of trivalent lanthanides with 4f in the core in our tests, it missed measured volumes by 1.5% and five formation enthalpies by 0.1 eV per atom on average. Its competing phases and elements may have used any of our builds. Put on one zero, their energies agreed within 0.13 meV per atom in nine of ten, but about one magnetic run in fifty ended in another state."}, "notes": ["A learned potential took the relaxation's first steps, and DFT finished it. No distortion of lower symmetry was looked for, except any that an order of spins or orbitals brings, so the crystal may be unstable against one.", "The hull is built from a list of measured and predicted phases of these elements, in the same method. Most of those were relaxed by a learned potential and then loosely by DFT, which in a few left the potential's cell as it was.", "The density takes Pm's mass number as 145.", "A label such as N1 counts that element's sites, in the structure's order.", "The crystal's structure is within 0.1 Å of space group I4/m.", "Our list of phases has no other structure of this formula, so none was compared.", "Pm and Sm are calculated as trivalent, with their 4f electrons held in the core, so those moments and levels are left out. Their PAW files are pslibrary's, regenerated with an added f projector that was set by agreement with VASP.", "Promethium has no stable isotope, so this crystal is radioactive."], "caution": "Some of these results are doubtful; see the notes after them.", "values": {"formation_energy_eV_per_atom": -1.724, "energy_above_hull_meV_per_atom": 0, "band_gap_eV": 0.19, "gap_is_direct": false, "least_direct_gap_eV": 0.36, "density_g_per_cm3": 8.36, "volume_Å3_per_atom": 16.23, "magnetic_order_without_4f_moments": "none", "dimensions_of_bonding": 3, "is_polar": false, "nearest_neighbours_Å": {"Sm–N": 2.5, "Pm–N": 2.51}, "neighbours": {"Pm": "6 N (1 at 2.51, 4 at 2.54 and 1 at 2.56 Å) and 12 Sm at 3.58 Å [PmN₆ octahedron]", "Sm": "6 N at 2.50 to 2.56 Å, 9 Sm (1 at 3.57 and 8 at 3.58 Å) and 3 Pm at 3.58 Å [SmN₆ octahedron]", "N1": "2 Pm at 2.51 and 2.56 Å and 4 Sm at 2.53 Å", "N2": "5 Sm at 2.50 to 2.56 Å and 1 Pm at 2.54 Å"}, "lowest_mixture_of_other_formulas": [{"formula": "SmN", "space_group": "Fm-3m", "share_of_atoms": 0.8, "formation_energy_eV_per_atom": -1.738, "structure_is_from": "the Materials Project"}, {"formula": "PmN", "space_group": "Fm-3m", "share_of_atoms": 0.2, "formation_energy_eV_per_atom": -1.671, "structure_is_from": "the Materials Project"}], "energy_above_that_mixture_meV_per_atom": 0}, "structure": {"cell": {"a": 8.004, "c": 5.066}, "sites": [["Pm", "2a", 0, 0, 0], ["Sm", "8c", 0.0999, 0.3003, 0.4998], ["N", "2a", 0, 0, 0.5053], ["N", "8c", 0.1005, 0.3014, 0.0061]], "relaxed_in": "r²SCAN", "before_relaxation": {"source": "a calculated one from the Alexandria database", "space_group": "I4", "cell": {"a": 8.027, "c": 5.094}, "sites": [["Pm", "2a", 0, 0, 0], ["Sm", "8c", 0.0999, 0.3002, 0.4998], ["N", "2a", 0, 0, 0.5109], ["N", "8c", 0.1003, 0.301, 0.0119]]}}, "notes_on_the_results": {"notes": ["With a gap as narrow as this crystal's, r²SCAN can put the wrong valley lowest, as it does in Ge.", "Through its 6 N, Pm shares edges with 12 Sm, and corners with 2 Pm (Pm–N–Pm 180°) and 4 Sm. Through its 6 N, Sm shares edges with 3 Pm and 9 Sm, and corners with 1 Pm and 5 Sm (Sm–N–Sm 178 to 180°).", "The formation energy is relative to double hcp Pm, rhombohedral Sm (with weak antiferromagnetic 5d moments in r²SCAN; another order or stacking of that metal may lie slightly lower) and N₂ molecules.", "Formation energies here have false steps from one lanthanide to the next. The energy above the hull mostly cancels these steps. These calculations overstate the lanthanides' contraction. In our r²SCAN tests against measured cells, insulators' volumes were typically 2% too large with Pr or Nd and 1 to 2% too small with Dy to Tm, against 0.5% too large with Y, La or Lu. Sm's empty 4f level may really lie below the conduction band, and narrow the gap.", "No moments survive from a start with parallel spins.", "The band gap is indirect, from Γ to the zone-boundary point k = (1, 0, 0). The least direct gap lies at the zone-boundary point k = (1, 0, 0). Here k is in the reciprocal axes of the conventional cell.", "In r²SCAN, a gap as narrow as this crystal's is often half the real one, or less."]}, "run_times": {"relaxation_and_ground_state": ["The learned potential PET-OMat, first guess at the structure, which DFT may not use (10 atoms): 10 s on 4 vCPUs (AMD EPYC).", "Our DFT code, r²SCAN single point, 4 runs (10 atoms): from 8 s (81 k-points, light settings) to 21 s (81 k-points, spin-polarised) on 4 vCPUs (Intel Xeon), summing to 57 s.", "Our DFT code, r²SCAN relaxation (10 atoms, 108 k-points, 9 steps): 31 s on 4 vCPUs (Intel Xeon).", "Our DFT code, r²SCAN relaxation (10 atoms, 256 k-points, 2 steps): 7 s on 16 vCPUs (Intel Xeon).", "Our DFT code, r²SCAN single point with band energies, 2 runs (10 atoms, 160 k-points): 15 s (bands at 22 k-points) and 28 s (bands at 112 k-points) on 4 vCPUs (Intel Xeon).", "Together these used 11 vCPU-minutes."]}}